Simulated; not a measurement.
{"formula": "Na3Sn2ClF6", "space_group": "R-3c", "property": "an insulator's gap by self-consistent GW, the same whatever the starting functional", "method": {"name": "QSGW, starting from the crystal as relaxed in r²SCAN", "program": "VASP 6.6.1; our DFT code", "as_run": ["QSGW, by VASP on top of our DFT code's G₀W₀, on the structure that r²SCAN relaxed in our DFT code, without spin–orbit coupling or phonons. Starting from HSE06, the levels and orbitals are iterated in both G and the screening."], "by_quantity": ["band gap, least direct gap: QSGW"], "in_general": "Quasiparticle self-consistent GW iterates the levels and orbitals until they reproduce themselves, so it doesn't depend on the starting functional. Its screening lacks the attraction between electrons and holes and is too weak, so its gaps were 0.55 eV wider than measured ones on average over 154 crystals (Großmann and colleagues, 2025). Spin–orbit coupling and phonons, which both narrow gaps, are left out. Our DFT code calculates the first step and VASP the further cycles. Our own scripts extrapolate the first step in plane waves and k-points, add the cycles' change, corrected for their coarse mesh, and interpolate onto denser bands."}, "notes": ["QSGW, by VASP on top of our DFT code's G₀W₀, on the structure that r²SCAN relaxed in our DFT code, without spin–orbit coupling or phonons. Starting from HSE06, the levels and orbitals are iterated in both G and the screening."], "values": {"band_gap_by_QSGW_in_eV": 6.89, "least_direct_gap_by_QSGW_in_eV": 7.14}, "structure": {"cell": {"a": 5.722, "c": 42.993}, "sites": [["Na", "6b", 0, 0, 0], ["Na", "12c", 0, 0, 0.1844], ["Sn", "12c", 0, 0, 0.1081], ["Cl", "6a", 0, 0, 0.25], ["F", "36f", 0.0434, 0.418, 0.3069]], "relaxed_in": "r²SCAN", "starting_structure": "a calculated one from the Materials Cloud three-dimensional crystals database, as copied in the data set Massive Atomic Diversity"}, "notes_on_the_results": {"notes": ["Band gap by QSGW: 6.89 eV, indirect, from the zone-boundary point k = (0, 0.5, 1) to a point near k = (0.32, 0.33, 1.12). The least direct gap is 7.14 eV, at a point near k = (0.27, 0.37, 0.93). Here k is in the reciprocal axes of the conventional cell.", "Between the two edge states HSE06 gives a gap of 4.23 eV, one step of GW from it gives 5.98 and QSGW gives 6.89.", "Spin–orbit coupling changes r²SCAN's gap by under 0.02 eV, which isn't included."], "on_the_method": {"caveats": ["The numerical error is about ±0.18 eV, its largest part from interpolating between the mesh's k-points."], "uncertainty_of_the_calculation": {"band gap": "0.18 eV"}}}, "run_times": {"this_calculation": ["Our DFT code, G₀W₀@HSE06 quasiparticle energies with their ground state (24 atoms, 4 k-points, 1,027 bands, 100 eV screening cutoff): 52 s on 4 vCPUs (AMD EPYC).", "Our DFT code, G₀W₀@HSE06 quasiparticle energies with their ground state (24 atoms, 16 k-points, 1,027 bands, 100 eV screening cutoff): 35 s on 16 vCPUs (AMD EPYC).", "Our DFT code, G₀W₀@HSE06 quasiparticle energies with their ground state (24 atoms, 25 k-points, 1,027 bands, 100 eV screening cutoff): 40 s on 60 vCPUs (AMD EPYC).", "Our DFT code, G₀W₀@r²SCAN quasiparticle energies with their ground state, 2 runs (24 atoms, 4 k-points): 18 s (1,027 bands, 100 eV screening cutoff) and 45 s (1,113 bands, 105 eV screening cutoff) on 4 vCPUs (AMD EPYC).", "Our DFT code, G₀W₀@r²SCAN quasiparticle energies with their ground state (24 atoms, 4 k-points, 2,076 bands, 165 eV screening cutoff): 38 s on 16 vCPUs (AMD EPYC).", "Our DFT code, G₀W₀@r²SCAN quasiparticle energies with their ground state (24 atoms, 4 k-points, 3,989 bands, 260 eV screening cutoff): 1.7 min on 60 vCPUs (AMD EPYC).", "Our DFT code, r²SCAN single point with band energies, 2 runs (24 atoms, 32 k-points): 9 s (bands at 6 k-points) and 9 s (bands at 3 k-points) on 4 vCPUs (AMD EPYC).", "Our DFT code, r²SCAN+SOC single point with band energies (24 atoms, 32 k-points, with a search for the band edges over many further k-points): 19 s on 16 vCPUs (AMD EPYC)."]}}